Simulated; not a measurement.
{"formula": "Sr4AgIn", "space_group": "P2_1/m", "property": "orbital make-up of the electronic states", "method": {"name": "r²SCAN, with Löwdin's projections of the states", "program": "our DFT code", "known_error": "In our tests on 61 crystals, our DFT code and VASP agreed within 0.05 eV on a centre and 1 point on a share nine times in ten, but another choice of orbitals often changes a share by 10 to 60% of itself, and typically moves a centre by 0.1 eV, or by 0.3 for an early metal's d and 0.7 for a metal's p."}, "notes": ["Our DFT code projects the states on free atoms' orbitals, made orthogonal by Löwdin's method, and our own script averages over energy, so counts and shares are approximate.", "A shell's centre is the mean energy of the middle 80% of its filled states, over all its element's atoms, and its marks are the means around their 10% and 90% points. Its count includes its share of the bonds, so a formally empty shell has one too.", "Energies are from the Fermi level, and states are counted down to −12 eV, or −17 for In 5s and In 5p. A shell may have gaps between its marks, so its centre is a mean and needn't be a level. Weight in a distant band can pull a mark far out, and the centre too.", "Densities of states are of both spins, and are converged to about 5%, except beside narrow peaks and in dips. Those at the Fermi level are averaged over about 0.1 eV, so beside a steep edge they take in its tail.", "The rest of the states lies in shells that aren't named, such as most elements' outer s, or in no orbital, as between the atoms. Most metals' empty p shells aren't projected on, so their neighbours' counts and shares take in part of that weight.", "The empty d shell of Sr is projected on for the shares, and not for the counts.", "The d shell of Sr is wide enough to take in part of the neighbours' states, so its weight at the Fermi level can be too high.", "These states are calculated without spin–orbit coupling, which would split In 5p."], "structure": {"cell": {"a": 6.159, "b": 8.186, "c": 9.374, "beta": 100.98}, "sites": [["Sr", "2e", 0.1388, 0.25, 0.069], ["Sr", "2e", 0.783, 0.25, 0.6269], ["Sr", "4f", 0.3222, 0.5145, 0.7355], ["Ag", "2e", 0.6182, 0.25, 0.9564], ["In", "2e", 0.228, 0.25, 0.4298]], "relaxed_in": "r²SCAN", "starting_structure": "a calculated one from the Alexandria database"}, "values": {"filled_shells": {"Ag 4d": {"electrons_per_atom": 9.9, "centre_eV": -4.97, "lower_mark_eV": -5.1, "upper_mark_eV": -4.8}, "In 5s": {"electrons_per_atom": 1.7, "centre_eV": -4.96, "lower_mark_eV": -5.4, "upper_mark_eV": -2.8}, "In 5p": {"electrons_per_atom": 3.6, "centre_eV": -0.85, "lower_mark_eV": -1.8, "upper_mark_eV": -0.2}}, "states_at_the_fermi_level_per_eV_per_atom": 0.76, "mean_states_per_eV_per_atom_in_ranges_from_the_fermi_level": {"−1.5 to 0 eV": 0.68, "−0.3 to 0 eV": 0.92, "0 to 0.3 eV": 0.69, "0 to 1.5 eV": 0.83}, "shares_at_the_fermi_level_percent": {"Sr 4d": 57, "In 5p": 23, "In 5s": 1, "the rest": 19}, "states_at_the_fermi_level_per_eV_per_atom_of_its_element": {"Sr 4d": 0.65, "Ag 4d": 0.02, "In 5s": 0.03, "In 5p": 1.05}}, "ground_state": {"method": "r²SCAN", "program": "our DFT code", "energy_above_hull_meV_per_atom": 80, "magnetic_order": "none"}, "notes_on_the_results": {"notes": ["Within 1.5 eV of the Fermi level the density of states, per eV and atom and averaged over about 0.1 eV, is highest (1.23) at +1.25 eV. Within 1.5 eV of the Fermi level it is lowest (0.43) at +0.90 eV."]}, "run_times": {"this_property": ["Our DFT code, r²SCAN single point with density of states, 2 runs (12 atoms, 120 k-points, 616-point k-mesh for the density of states): 72 to 76 s each on 16 vCPUs (Intel Xeon).", "Of these, the runs added for the analysis of the shells (methods run: r²SCAN) used 20 vCPU-minutes.", "Of these, the runs added for the analysis of the Fermi level (methods run: r²SCAN) used 19 vCPU-minutes.", "A calculation may also rest on runs that weren't added for it."]}}